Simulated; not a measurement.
{"formula": "TlAgMnBr6", "space_group": "P312", "property": "magnetic ground state among collinear orders", "method": {"name": "r²SCAN+U+rVV10 (U = 1.7 eV on Mn)", "program": "dft", "known_error": "On oxides and halides with a U in our tests, it told rightly whether a magnet has a net moment or is an antiferromagnet in 158 of 184, missed measured ordered moments by 0.3 μB on average, and gave an order to 10 of 11 that really have none. Its competing phases and elements may have used any of our builds. Put on one zero, their energies agreed within 0.13 meV per atom in nine of ten, but about one magnetic run in fifty ended in another state."}, "notes": ["The moments are spins alone, and a site's is that within a sphere whose radius is about 0.4 of its atom's shortest bond.", "The values with spin–orbit coupling rest on a further run, with no atom moved and the spins started along c. All the others leave it out."], "caution": "Some of these results are doubtful; see the notes after them.", "structure": {"cell": {"a": 6.817, "c": 6.267}, "sites": [["Tl", "1a", 0, 0, 0], ["Ag", "1d", "1/3", "2/3", 0.5], ["Mn", "1f", "2/3", "1/3", 0.5], ["Br", "6l", 0.3475, 0.0084, 0.7491]], "relaxed_in": "r²SCAN+U+rVV10 (U = 1.7 eV on Mn)", "starting_structure": "a calculated one from the Alexandria database"}, "values": {"magnetic_order": "antiferromagnetic", "kind_of_order_is_decided_in_this_method": false, "net_moment_μB_per_formula_unit": 0.0, "site_moments_μB": {"Mn": [4.54, -4.54]}, "with_spin_orbit": {"sizes_of_spin_moments_μB": {"Mn": 4.54}}, "without_it_on_the_same_k_points": {"sizes_of_spin_moments_μB": {"Mn": 4.54}}, "list_of_orders": [{"order": "the ground state's order (spins opposed in all of the Mn–Mn pairs at 6.27 Å and 2/3 at 6.82 Å)", "energy_meV_per_magnetic_atom": -3.9}, {"order": "spins opposed in all of the Mn–Mn pairs at 6.27 Å and none at 6.82 Å", "energy_meV_per_magnetic_atom": -3.3}, {"order": "spins opposed in none of the Mn–Mn pairs at 6.27 Å and 2/3 at 6.82 Å", "energy_meV_per_magnetic_atom": -3.0}, {"order": "parallel spins", "energy_meV_per_magnetic_atom": 0}]}, "ground_state": {"method": "r²SCAN+U+rVV10", "program": "dft", "energy_above_hull_meV_per_atom": 48}, "notes_on_the_results": {"notes": ["By their coarse meshes of k-points, the list's energies can be several meV off.", "The magnetic order is undecided, since the lowest states are too close to rank with confidence. One of them has a net moment of 5.0 μB per formula unit, and the values are for another. Spins are opposed in all of the Mn–Mn pairs at 6.27 Å and in 2/3 at 6.82 Å. The spins form alternating (101) layers, 4.3 Å apart. With its spins parallel, the net moment is 5.02 μB per formula unit, which counts the spin outside the spheres too.", "This is the lowest state found from 12 collinear starts. The list's distances and energies, per Mn, are from rougher runs with fewer k-points, on the structure relaxed from parallel spins. With the full k-points, and relaxed only where that promised a gain, this state lies 3.3 meV per Mn below parallel spins. Relaxing this order promised next to no gain, so its structure is the one to which the parallel start relaxed.", "The electrons with a U may settle in several states, and this is the lowest that a search found in this cell.", "The crystal comes out as a metal with its U, which suits insulators: a U favours moments, and an order of charges or orbitals that would open a gap can be missed."]}}